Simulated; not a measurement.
{"formula": "Zr3PdCu2", "space_group": "P4/mmm", "property": "relaxed structure and formation energy", "method": {"name": "r²SCAN", "program": "dft", "known_error": "On alloys and other crystals with few anions or none in our tests, it missed measured formation enthalpies by 0.05 eV per atom and volumes by 1.5% on average. Its competing phases and elements may have used any of our builds. Put on one zero, their energies agreed within 0.13 meV per atom in nine of ten, but about one magnetic run in fifty ended in another state."}, "notes": ["A learned potential took the relaxation's first steps, and DFT finished it. No distortion of lower symmetry was looked for, except any that an order of spins or orbitals brings, so the crystal may be unstable against one.", "The hull is built from a list of measured and predicted phases of these elements, in the same method. Most of those were relaxed by a learned potential and then loosely by DFT, which in a few left the potential's cell as it was.", "In our tests the cohesive energies of 22 transition metals missed by 0.4 eV per atom on average, and a compound carries its elements' errors in proportion.", "The states at the Fermi level are averaged over about 0.1 eV.", "A label such as Zr1 counts that element's sites, in the structure's order.", "The formation energy is relative to ω-Zr (lower in r²SCAN than its usual form), fcc Pd (ferromagnetic in r²SCAN, unlike the real metal; the moments lower that metal by about 10 meV per Pd atom) and fcc Cu.", "Our list of phases has no other structure of this formula, so none was compared."], "caution": "Some of these results are doubtful; see the notes after them.", "structure": {"cell": {"a": 3.298, "c": 9.785}, "sites": [["Zr", "1a", 0, 0, 0], ["Zr", "2g", 0, 0, 0.3261], ["Pd", "1d", 0.5, 0.5, 0.5], ["Cu", "2h", 0.5, 0.5, 0.1609]], "relaxed_in": "r²SCAN", "before_relaxation": {"source": "a calculated one from the Alexandria database", "space_group": "P4/mmm", "cell": {"a": 3.371, "c": 9.513}, "sites": [["Zr", "1a", 0, 0, 0], ["Zr", "2g", 0, 0, 0.3267], ["Pd", "1d", 0.5, 0.5, 0.5], ["Cu", "2h", 0.5, 0.5, 0.16]]}}, "values": {"formation_energy_eV_per_atom": -0.274, "energy_above_hull_meV_per_atom": 67, "cohesive_energy_eV_per_atom": 5.1, "band_gap_eV": 0.0, "states_at_fermi_level_per_eV_per_atom": 0.74, "unenhanced_sommerfeld_coefficient_mJ_per_K2_per_mol_of_atoms": 1.75, "density_g_per_cm3": 7.91, "volume_Å3_per_atom": 17.74, "magnetic_order": "antiferromagnetic", "kind_of_order_is_decided_in_this_method": true, "net_moment_μB_per_formula_unit": 0.0, "dimensions_of_bonding": 3, "is_polar": false, "nearest_neighbours_Å": {"Zr–Cu": 2.81, "Zr–Pd": 2.89}, "neighbours": {"Zr1": "8 Cu at 2.81 Å and 6 Zr (2 at 3.19 and 4 at 3.30 Å)", "Zr2": "4 Cu at 2.84 Å, 4 Pd at 2.89 Å and 6 Zr (1 at 3.19, 4 at 3.30 and 1 at 3.40 Å)", "Pd": "8 Zr at 2.89 Å, 4 Pd at 3.30 Å and 2 Cu at 3.32 Å", "Cu": "8 Zr (4 at 2.81 and 4 at 2.84 Å), 5 Cu (1 at 3.15 and 4 at 3.30 Å) and 1 Pd at 3.32 Å"}, "lowest_mixture_of_other_formulas": [{"formula": "Zr7Cu10", "space_group": "Cmce", "share_of_atoms": 0.567, "formation_energy_eV_per_atom": -0.183, "structure_is_from": "the Materials Project"}, {"formula": "Zr2Pd", "space_group": "I4/mmm", "share_of_atoms": 0.3, "formation_energy_eV_per_atom": -0.49, "structure_is_from": "the Materials Project"}, {"formula": "ZrPd", "space_group": "Cmcm", "share_of_atoms": 0.133, "formation_energy_eV_per_atom": -0.68, "structure_is_from": "the Materials Project"}], "energy_above_that_mixture_meV_per_atom": 67}, "notes_on_the_results": {"notes": ["DFT often gives a metal weak moments that the real one lacks, so this one's may not be real."]}, "run_times": {"relaxation_and_ground_state": ["The learned potential PET-MAD, first guess at the structure, which DFT may not use (6 atoms): 8 s on 4 vCPUs (AMD EPYC).", "r²SCAN single point, 6 runs: from 4 s (6 atoms, 288 k-points, light settings) to 20 s (6 atoms, 968 k-points, spin-polarised) on 4 vCPUs (AMD EPYC), summing to 64 s.", "r²SCAN single point (12 atoms, 484 k-points, spin-polarised): 16 s on 16 vCPUs (Intel Xeon).", "r²SCAN relaxation, 3 runs (spin-polarised): from 5 s (6 atoms, 384 k-points, 2 steps) to 18 s (12 atoms, 196 k-points, 5 steps) on 16 vCPUs, summing to 36 s.", "r²SCAN single point, 4 runs (12 atoms, 144 k-points, spin-polarised, light settings): 24 s to 3.1 min each on 4 vCPUs (AMD EPYC), summing to 5.0 min.", "r²SCAN single point with band energies (12 atoms, 484 k-points, bands at 126 k-points, spin-polarised): 34 s on 16 vCPUs (AMD EPYC).", "Together these used 48 vCPU-minutes."]}}